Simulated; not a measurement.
{"fragment": "(CH3)3CNH2", "formula": "C4H11N", "covered_by": "CO*, 12 in the cell, or 10.7 a nm²", "face": "Mo(110)", "about": "Part of a network of reactions for the thermal atomic layer deposition of Mo on itself. The slab was cut from the crystal at rev-vdW-DF2's lattice (a = 3.149 Å), and is 6.7 Å thick, with its lowest 50% of atoms held. In rev-vdW-DF2's tests of this slab with Cl, CO and an adatom, a finer k-mesh than the energies' moved an energy of adsorption by up to 0.03 eV (1.5%), a wider cell (where the site was the same) by 0.02 eV (0.8%), and more held layers by 0.02 eV (0.9%), where the percentages are of those energies' mean size. ", "method": "Plane-wave PAW DFT in our DFT code. rev-vdW-DF2 made the structures and vibrations, from starts that learned potentials proposed, and r²SCAN+rVV10, optB88-vdW and RPBE are single points on those structures. optB88-vdW is close kin to rev-vdW-DF2, so their agreement shows little. RPBE has no dispersion, so it binds large fragments too weakly, to the slab and to each other. A star marks what is adsorbed. Energies are electronic, with no zero-point energy unless they say so. PET-MAD ran with D3 dispersion. The slab is Mo64, with its lowest 32 atoms held, in a cell of 1.12 nm² by 27.5 Å, with a dipole correction. Its k-mesh is 2×2 shifted for structures and 3×3 for energies, which are extrapolated from a Gaussian smearing of 0.2 eV. Each energy had a search for lower electronic states. rev-vdW-DF2's also tested for a magnet, and the other methods have spin only where it found one. In a bond or a structure the slab's atoms are marked (s) and the layer's (l), and z is from the slab's highest atom under the layer alone. Atoms count as bonded within 1.22 times the sum of their covalent radii plus 0.1 Å, and hollows of different stacking aren't told apart. Wavenumbers are with the slab held still, so by the reduced mass the stretch of a bond to one of its atoms is too low, by up to about half where that atom is much the lighter. The layer is held still too, so the stretch of a heavy atom's bond to one of its light atoms can be several times too low. The layer's copies are spectators, and whatever the equation names is added to them. Every structure has that same count, which stay whole on the slab but are arranged anew, and its energy is taken against the layer alone, as its own search arranged it, which needn't be the lowest way. What is added can squeeze the spectators into the rest of a small cell, which can cost more than on a wide face at this coverage. Only a metal atom that is added, bare or in a complex, may bond to spectators, and not if one of its ligands is their like. Any other bond to one counts as another species, and so as another step. Whether such a layer would form, or last at a process's temperature, isn't tested here.", "the_layer_alone_in_rev-vdW-DF2": {"copies_by_their_bonds": {"C to 1 Mo": 8, "C to 3 Mo": 4}}, "known_errors": ["Against 9 binding energies of H, O and small molecules on Ru, Rh and Ir, derived from measurements, the mean absolute error was 0.33 eV (29% of the mean size) in rev-vdW-DF2, 0.49 (43%) in r²SCAN+rVV10, 0.33 (29%) in optB88-vdW and 0.29 (25%) in RPBE. In rev-vdW-DF2, all of them were too strong. RPBE's error is mostly that of NH₃ and two alkanes, which it binds too weakly or not at all. In rev-vdW-DF2, 7 differences between them of over 0.2 eV (0.61 on average) were 25% off, and 100% had the right sign. So rev-vdW-DF2 missed our pass mark (0.2 eV and 25%, with differences under 50% off and 85% right in sign). Trends between faces are barely tested. No measured case had a halogen, a precursor or a large ligand, or was on Mo or a compound.", "That check is of clean faces. Among spectators only two values were checked, water's binding among O on Ru and CO's barrier to burning among O on Rh (with 0.44 of a layer, against the measured 0.5), and the mean absolute error was 0.18 eV (20% of the mean size) in rev-vdW-DF2, 0.33 (37%) in r²SCAN+rVV10, 0.18 (21%) in optB88-vdW and 0.27 (30%) in RPBE. These are too few for a pass.", "A lower arrangement may exist. A fragment that is no step's reactant has seldom had such a start.", "Of 161 random states and tops on covered faces, a search twice as long from another seed found one lower by over 0.1 eV for 29 (18%), by 1.12 eV at most, and only a higher one for 25. It found one for 1 of the 2 that had none.", "In 14 random cases with no spin in the narrower cells, VASP's r²SCAN+rVV10 gave the saddles' heights over their two ends within 0.008 eV of this program's on average (1.0% of their mean size), and 0.04 eV at worst."], "search": "The learned potential PET-MAD relaxed 72 starts, and then 32 changes to the lowest. Some were set aside, as it bonded to a spectator (1 start). Another learned potential relaxed the lowest again. DFT relaxed 5 of the proposed structures.", "reaction": "(CH3)3CNH2(g) → (CH3)3CNH2*", "its_energy_eV": {"covered": {"rev-vdW-DF2": -0.39, "r²SCAN+rVV10": -0.4, "optB88-vdW": -0.51, "RPBE": 0.04, "range": "0.55 eV, 164% of their mean size (0.12 eV without RPBE)", "signs": "differ, but only by RPBE's"}, "clean": {"rev-vdW-DF2": -1.34, "r²SCAN+rVV10": -1.49, "optB88-vdW": -1.4, "RPBE": -0.36}}, "rise_from_the_clean_face_eV": {"rev-vdW-DF2": 0.95, "r²SCAN+rVV10": 1.09, "optB88-vdW": 0.89, "RPBE": 0.4, "range": "0.69 eV, 83% of their mean size (0.20 eV without RPBE)", "signs": "agree"}, "in_rev-vdW-DF2": {"bonded": "it lies clear of the slab", "bonded_on_the_clean_face": "N to 1 Mo", "bonds_to_the_slab_Å": "none, and the nearest contact is 4.69 Å", "own_bonds_Å": {"C1–C5": 1.53, "C5–C6": 1.55, "C5–C10": 1.53, "C5–N14": 1.46}, "bader_charge_e": 0.28, "bader_charges_e": {"C1": 0.03, "C5": 0.38, "C6": 0.02, "C10": 0.03, "N14": -0.94}, "work_function_eV": {"the_layer_alone": 6.63, "with_it": 5.81}, "moment_of_the_cell_μB": 0.26, "wavenumbers_cm-1": "30 32 43 52 63 69 203 238 264 281 328 341 411 432 436 675 735 883 909 921 933 963 1006 1068 1168 1214 1287 1339 1349 1374 1421 1427 1435 1446 1448 1463 1581 2941 2945 2951 3005 3012 3018 3024 3029 3045 3398 3499", "to_the_nearest_spectators_Å": ["H15–O(l) 2.37", "H15–O(l) 2.69", "H9–O(l) 2.78"], "structure_Å": "C1 0.00 0.00 6.14; H2 0.14 -0.98 6.62; H3 -0.86 0.50 6.62; H4 -0.25 -0.16 5.08; C5 1.26 0.86 6.29; C6 1.05 2.23 5.62; H7 0.22 2.77 6.10; H8 1.95 2.85 5.70; H9 0.81 2.11 4.55; C10 1.61 1.06 7.77; H11 1.76 0.09 8.26; H12 0.81 1.60 8.28; H13 2.54 1.64 7.87; N14 2.37 0.14 5.66; H15 2.17 -0.20 4.72; H16 3.26 0.63 5.68; O(l) 1.04 0.23 2.68; O(l) 4.23 -0.09 2.98; O(l) -1.58 2.07 3.12"}, "notes": ["(CH3)3CNH2* is bound differently on the clean face (N to 1 Mo), so the two faces' values are of unlike states."], "run_times": ["a search for a fragment's layers with the learned potential PET-MAD (104 atoms): 2,762 s on 16 vCPUs (AMD EPYC).", "anneals by molecular dynamics, and relaxations with a learned potential, and not DFT (88 atoms): 91 s on one shared H100.", "relaxations with a learned potential, and not DFT, 2 runs (88 to 104 atoms): 1 to 2 s each on one shared H100.", "rev-vdW-DF2 relaxation of a slab in our DFT code, 9 runs (88 to 104 atoms): 81 to 524 s each on 16 vCPUs (AMD EPYC, Intel Xeon).", "rev-vdW-DF2 single point on a slab in our DFT code, with a search for lower electronic states, 4 runs (88 to 104 atoms): 29 to 822 s each on 16 vCPUs (AMD EPYC, Intel Xeon).", "a search for a fragment's poses with the learned potential PET-MAD (80 atoms): 191 s on 16 vCPUs (AMD EPYC).", "a search for a fragment's poses among spectators with the learned potential PET-MAD (104 atoms): 410 s on 16 vCPUs (Intel Xeon).", "r²SCAN+rVV10 single point on a slab in our DFT code, with a search for lower electronic states (88 atoms): 245 s on 16 vCPUs (Intel Xeon).", "optB88-vdW single point on a slab in our DFT code, with a search for lower electronic states (88 atoms): 154 s on 16 vCPUs (Intel Xeon).", "RPBE single point on a slab in our DFT code, with a search for lower electronic states (88 atoms): 43 s on 16 vCPUs (AMD EPYC).", "rev-vdW-DF2 force constants of an adsorbate by finite differences in our DFT code, 3 runs (104 atoms): 776 to 2,286 s each on 16 vCPUs (Intel Xeon).", "r²SCAN+rVV10 single point on a slab in our DFT code, with a search for lower electronic states (104 atoms): 250 s on 32 vCPUs (AMD EPYC).", "optB88-vdW single point on a slab in our DFT code, with a search for lower electronic states (104 atoms): 171 s on 32 vCPUs (AMD EPYC).", "RPBE single point on a slab in our DFT code, with a search for lower electronic states (104 atoms): 290 s on 32 vCPUs (AMD EPYC)."]}